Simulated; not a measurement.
{"formula": "NiAuZn2", "space_group": "P4/mmm", "property": "Mössbauer parameters", "of": {"nucleus": "197Au"}, "method": {"name": "r²SCAN", "program": "dft", "known_error": "Those of linear gold(I) were 11 to 38% too small, and those of square-planar gold(III) up to 1.9 mm/s off, most of all where the measured one is near zero."}, "notes": ["Spin–orbit coupling is left out, which can move the gradients at and beside Au. In our tests it moved some heavy elements' by next to nothing, and Bi's in Bi₂Se₃ by over half."], "values": {"sites": {"Au": {"isomer_shift_mm_per_s": null, "quadrupole_splitting_mm_per_s": -0.35, "Vzz_1e21_V_per_m2": -3.28, "asymmetry": 0.06, "Vzz_axis": "along c"}}}, "structure": {"cell": {"a": 2.979, "c": 6.12}, "sites": [["Ni", "1a", 0, 0, 0], ["Au", "1b", 0, 0, 0.5], ["Zn", "2h", 0.5, 0.5, 0.2171]], "relaxed_in": "r²SCAN", "starting_structure": "a calculated one from the Alexandria database"}, "ground_state": {"method": "r²SCAN", "program": "dft", "energy_above_hull_meV_per_atom": 29, "magnetic_order": "none"}, "notes_on_the_results": {"notes": ["The parameters are for atoms at rest. Velocities are for the γ ray of 77.3 keV. The splitting has the sign of eQVzz, for the ground level's tabulated quadrupole moment Q of +547 mb (Stone, IAEA, INDC(NDS)-0833, 2021).", "At Au the isomer shift comes out as +1.85 mm/s.", "By Löwdin's projections in the DFT code, Au's d orbitals hold 9.78 electrons, and dxy + dx²−y² − (dxz + dyz)/2 − dz² is +0.01, with z along the axis of Vzz. These counts move charge from anions to cations, so they compare only between sites with like neighbours, and to about 0.03 electron. A positive imbalance makes Vzz more positive, but uneven p orbitals, which aren't counted, often outweigh it.", "The isomer shift is against a source in Pt, from the density at the nucleus by a straight line that is fitted to the measured shifts of 12 sites. It misses those by nearly a fifth of their range, so the shift isn't given as a value.", "The remaining notes are on the crystal's structure and ground state.", "The crystal's relaxation began in space group Pmmm with 4 atoms in the primitive cell, and ended within 0.03 Å of the higher symmetry of space group P4/mmm."]}, "run_times": {"this_property": ["r²SCAN single point with electric field gradients (4 atoms, 18,252 k-points): 4.2 min on 4 vCPUs (Intel Xeon).", "r²SCAN single point with electric field gradients on a coarser k-mesh as a check (4 atoms, 7,220 k-points): 1.9 min on 4 vCPUs (Intel Xeon).", "r²SCAN single point (4 atoms, 3,808 k-points): 40 s on 4 vCPUs (AMD EPYC).", "Together these used 27 vCPU-minutes."]}}